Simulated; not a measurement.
{"material": "amorphous SiO₂/largely crystalline HfO₂ with an oxide layer of 50% Cs and 50% Nb", "family": "dipole layers between amorphous silica and largely crystalline hafnia", "design": {"dopant": "Cs", "codopant": "Nb", "share": 50}, "added_cations_1e14_per_cm2": {"Cs": 3.63, "Nb": 3.63}, "method": "Learned potentials made this structure. NEP89 quenched the two films, and PET-MAD relaxed them, and then, with every mass set to 25 u, melted the middle of the stack at 5000 K, held it at 3200 K for 4.5 ps, cooled it to 1400 K in 9 ps and then to 100 K, and relaxed it. r²SCAN at 500 eV (PAW, Γ point, dipole correction) then relaxed it for up to 12 steps, towards 0.12 eV/Å. Atoms tagged 0 stayed where the potentials put them, and those tagged 2 moved as one body. The undoped stacks' and crystalline oxides' values were calculated beforehand in the DFT code, with the same PAW files. A threshold shift is the vacuum step of a blank, which is the same stack with a layer of HfO₂, less this stack's.", "check_against_measurements": "This method missed its check: for six elements, differences between mean shifts were 0.32 V off, where 0.25 was allowed and predicting no change gives 0.44. That supports a large change's direction, and not its size. The other quantities are unchecked. No measured shift was compared for Cs. No measured shift was compared for Nb.", "limits": "There is no silicon channel, gate metal or fixed charge, and the layer was put at the interface by hand. The potentials have no explicit long-range electrostatics. PET-MAD's energies favour large dipoles more than r²SCAN's do, so it probably exaggerates differences between layers. The slab's free faces can set its gap. The melt's height is fixed by an assumed volume for each oxide, which the added thickness mostly repeats.", "note": "This is one small glass. Its step scatters from glass to glass by 0.6 to 1.2 V, depending on the layer, so only the mean of many is a prediction. A state's shares are as the DFT code divides it among the atoms, and another division would give other shares.", "zero_of_the_shifts": "The blank only adds HfO₂ to HfO₂, which should shift nothing, yet its vacuum step lies 0.26 ± 0.05 V from that of the stack with no layer, for an unknown cause. So the zero of these shifts is unsure by about that much, and those from the blank were mostly more negative than the measured ones.", "threshold_shift_of_all_cells_V": {"mean": -1.12, "standard_error": 0.103, "cells": 126, "mean_from_the_stack_with_no_layer": -0.86}, "r2SCAN": {"vacuum_step_hafnia_less_silica_eV": -0.319, "slab_gap_eV": 2.954, "highest_filled_state_shares": {"O": 0.94, "Si": 0.0, "Hf": 0.04, "Cs": 0.0, "Nb": 0.01}, "lowest_empty_state_shares": {"O": 0.33, "Si": 0.0, "Hf": 0.02, "Cs": 0.01, "Nb": 0.64}, "threshold_shift_V": -1.24, "largest_force_left_eV_per_angstrom": 0.108, "dopants": {"Cs": {"effective_coordination_number": 4.82, "oxygen_bond_angstrom": 3.012, "share_of_its_oxygens_on_Si": 0.26, "share_of_its_oxygens_on_Hf": 0.47}, "Nb": {"effective_coordination_number": 4.54, "oxygen_bond_angstrom": 1.903, "share_of_its_oxygens_on_Si": 0.06, "share_of_its_oxygens_on_Hf": 0.62}}, "Si_O_Si_bridges": 47, "oxygens_on_one_Si": 2, "O_O_bonds": 0}, "structure_from_the_learned_potentials": {"cell_angstrom": [10.5, 10.5, 30.0], "elements": "O O Si O O O O Si Si O O Si O O O Si O O Si Si Si O O Si O O O Si O O Si Si O O O O O Si Si O O O Si Si O O Si O O Si O O O O O O O O O Si O Si Si O O O O Si Si O O Si O Hf O Hf O Hf Hf O O Hf Hf O O O O Hf O O O O O O O Hf O Hf O Hf O Hf O O Hf O O Hf O O O Hf O Hf O O O O O Hf O O O Hf O O O O Hf Hf O Hf Hf Hf O O O Hf O O O O O Hf O Cs Cs O Cs Cs Nb O O Nb O O O Nb Nb O O O O O", "tags": "01110100010100111001001000001100110001001010111011101010000110101111011111221112112122221122211211111212211122222222111112111212122112122221122211111111111111111111", "positions_angstrom": [[2.293, 9.936, 7.08], [7.688, 0.594, 10.107], [5.214, 8.154, 12.943], [2.838, 5.533, 10.61], [10.026, 10.475, 7.286], [9.268, 7.367, 11.933], [7.614, 9.796, 5.977], [3.198, 8.731, 6.486], [0.568, 2.601, 8.554], [4.085, 1.588, 12.455], [9.346, 1.275, 5.189], [3.96, 0.231, 11.524], [1.461, 1.271, 8.561], [9.196, 4.045, 5.32], [6.143, 3.014, 11.766], [6.571, 5.746, 9.576], [4.56, 9.446, 12.253], [6.15, 9.936, 8.132], [1.002, 10.329, 7.98], [7.489, 3.794, 11.335], [3.392, 6.002, 7.362], [3.493, 7.612, 7.639], [4.14, 6.961, 12.654], [0.441, 7.893, 5.686], [5.853, 1.203, 6.171], [0.282, 7.858, 7.327], [1.754, 5.787, 7.429], [6.083, 5.442, 6.628], [7.311, 4.298, 9.788], [4.95, 0.385, 10.262], [0.398, 6.431, 8.138], [9.341, 2.633, 6.109], [7.767, 5.167, 12.183], [3.782, 3.083, 10.346], [2.081, 8.043, 5.414], [0.166, 2.857, 7.012], [4.703, 9.292, 6.004], [2.951, 4.261, 9.593], [6.062, 10.117, 6.516], [10.09, 9.16, 5.105], [4.067, 4.341, 12.579], [6.029, 2.026, 8.632], [4.058, 5.709, 11.662], [9.2, 10.286, 5.88], [0.852, 9.464, 9.332], [1.446, 3.76, 9.263], [0.958, 9.898, 10.87], [9.614, 5.577, 7.542], [10.179, 0.432, 11.228], [4.542, 2.995, 11.788], [9.72, 2.281, 9.376], [6.267, 6.156, 8.071], [1.64, 8.154, 18.421], [4.55, 5.86, 6.161], [2.373, 0.136, 11.217], [10.116, 6.56, 5.174], [7.469, 5.895, 5.855], [5.995, 3.833, 6.632], [8.076, 2.392, 7.089], [6.235, 0.571, 9.308], [6.708, 7.689, 12.486], [9.087, 5.544, 5.965], [9.037, 1.415, 10.542], [3.85, 4.76, 8.332], [0.936, 8.514, 11.679], [0.883, 5.909, 12.39], [5.337, 5.736, 10.648], [0.317, 6.984, 11.417], [6.465, 2.39, 7.114], [8.626, 2.637, 11.582], [0.328, 6.632, 9.75], [7.816, 6.764, 11.731], [5.996, 4.57, 21.199], [7.808, 0.806, 20.654], [4.63, 0.475, 22.886], [8.122, 1.736, 24.465], [6.057, 1.79, 20.993], [1.23, 5.254, 20.569], [1.905, 2.815, 18.05], [6.368, 2.888, 24.894], [5.628, 8.602, 17.567], [6.579, 8.678, 19.366], [9.868, 4.322, 23.362], [9.65, 1.737, 20.9], [4.629, 5.724, 22.88], [9.875, 0.446, 24.839], [1.118, 0.48, 22.881], [4.624, 6.984, 24.462], [2.842, 3.856, 16.593], [6.532, 9.726, 21.304], [9.878, 8.137, 24.892], [8.125, 8.452, 23.079], [4.627, 8.451, 23.073], [3.275, 1.56, 20.804], [6.634, 7.088, 20.8], [4.623, 1.736, 24.465], [8.968, 5.276, 16.338], [4.578, 6.517, 20.851], [2.59, 9.688, 21.241], [4.63, 3.148, 20.698], [6.544, 6.715, 16.106], [1.12, 1.737, 24.464], [8.149, 1.91, 18.905], [1.119, 3.204, 23.072], [1.121, 6.987, 24.459], [2.444, 6.902, 20.749], [3.934, 3.255, 18.783], [9.643, 3.191, 19.413], [6.378, 0.446, 24.836], [4.622, 3.198, 23.07], [2.871, 5.695, 24.824], [9.875, 9.574, 23.365], [8.118, 5.73, 22.882], [2.87, 4.317, 23.36], [8.119, 3.203, 23.074], [1.113, 5.728, 22.879], [1.212, 2.808, 20.026], [4.617, 8.41, 20.156], [0.21, 9.898, 16.567], [9.196, 0.5, 17.713], [10.222, 6.896, 20.448], [2.872, 8.134, 24.89], [0.921, 4.747, 18.673], [4.585, 10.458, 20.725], [8.219, 4.67, 19.084], [6.373, 5.695, 24.838], [9.824, 4.49, 21.167], [6.372, 8.136, 24.895], [1.086, 8.461, 20.357], [6.378, 9.57, 23.368], [8.13, 0.479, 22.883], [1.149, 0.961, 20.891], [8.353, 6.051, 20.545], [6.371, 4.321, 23.364], [10.451, 2.253, 17.721], [9.87, 2.888, 24.892], [2.872, 0.445, 24.832], [8.124, 6.984, 24.466], [2.871, 2.886, 24.89], [0.946, 10.392, 19.205], [10.212, 9.668, 21.308], [1.124, 8.454, 23.068], [9.868, 5.696, 24.834], [2.875, 9.57, 23.365], [7.545, 6.892, 10.14], [5.398, 1.193, 16.39], [1.024, 6.373, 15.846], [2.58, 0.994, 17.491], [0.924, 3.302, 13.101], [8.945, 9.492, 14.125], [4.344, 4.706, 17.481], [8.29, 9.853, 19.217], [5.634, 0.07, 19.1], [7.574, 5.666, 17.299], [3.896, 6.227, 16.324], [7.871, 7.114, 18.594], [4.575, 5.805, 18.976], [4.853, 7.835, 16.162], [1.835, 9.73, 17.399], [3.074, 4.47, 21.25], [3.177, 8.936, 16.241], [8.086, 0.454, 16.264], [5.362, 8.585, 14.472], [6.078, 4.25, 17.043]]}, "structure_after_r2SCAN": {"cell_angstrom": [10.5, 10.5, 30.0], "elements": "O O Si O O O O Si Si O O Si O O O Si O O Si Si Si O O Si O O O Si O O Si Si O O O O O Si Si O O O Si Si O O Si O O Si O O O O O O O O O Si O Si Si O O O O Si Si O O Si O Hf O Hf O Hf Hf O O Hf Hf O O O O Hf O O O O O O O Hf O Hf O Hf O Hf O O Hf O O Hf O O O Hf O Hf O O O O O Hf O O O Hf O O O O Hf Hf O Hf Hf Hf O O O Hf O O O O O Hf O Cs Cs O Cs Cs Nb O O Nb O O O Nb Nb O O O O O", "tags": "01110100010100111001001000001100110001001010111011101010000110101111011111221112112122221122211211111212211122222222111112111212122112122221122211111111111111111111", "positions_angstrom": [[2.293, 9.936, 7.08], [7.732, 0.584, 10.066], [5.201, 8.083, 13.064], [2.833, 5.533, 10.595], [10.026, 10.475, 7.286], [9.246, 7.344, 11.964], [7.614, 9.796, 5.977], [3.198, 8.731, 6.486], [0.568, 2.601, 8.554], [4.082, 1.572, 12.448], [9.346, 1.275, 5.189], [4.022, 0.17, 11.593], [1.461, 1.271, 8.561], [9.196, 4.045, 5.32], [6.128, 2.98, 11.706], [6.566, 5.741, 9.585], [4.667, 9.479, 12.46], [6.15, 9.936, 8.132], [1.002, 10.329, 7.98], [7.483, 3.762, 11.314], [3.392, 6.002, 7.362], [3.493, 7.612, 7.639], [4.106, 6.964, 12.615], [0.441, 7.893, 5.686], [5.853, 1.203, 6.171], [0.282, 7.858, 7.327], [1.754, 5.787, 7.429], [6.083, 5.442, 6.628], [7.331, 4.302, 9.773], [5.026, 0.31, 10.327], [0.398, 6.431, 8.138], [9.341, 2.633, 6.109], [7.752, 5.127, 12.185], [3.768, 3.066, 10.331], [2.081, 8.043, 5.414], [0.166, 2.857, 7.012], [4.703, 9.292, 6.004], [2.942, 4.253, 9.596], [6.062, 10.117, 6.516], [10.09, 9.16, 5.105], [4.087, 4.329, 12.571], [6.029, 2.026, 8.632], [4.047, 5.69, 11.652], [9.2, 10.286, 5.88], [0.892, 9.446, 9.317], [1.449, 3.771, 9.218], [0.996, 9.839, 10.874], [9.614, 5.577, 7.542], [10.233, 0.405, 11.193], [4.521, 2.975, 11.776], [9.727, 2.276, 9.375], [6.267, 6.156, 8.071], [1.811, 7.96, 18.864], [4.55, 5.86, 6.161], [2.455, -0.016, 11.228], [10.116, 6.56, 5.174], [7.469, 5.895, 5.855], [5.995, 3.833, 6.632], [8.076, 2.392, 7.089], [6.259, 0.567, 9.322], [6.689, 7.614, 12.575], [9.087, 5.544, 5.965], [9.077, 1.392, 10.55], [3.85, 4.76, 8.332], [0.937, 8.44, 11.65], [0.811, 5.797, 12.338], [5.325, 5.704, 10.635], [0.28, 6.933, 11.42], [6.465, 2.39, 7.114], [8.622, 2.608, 11.577], [0.291, 6.616, 9.739], [7.796, 6.74, 11.761], [6.065, 4.318, 21.589], [7.92, 0.536, 21.076], [4.697, 0.222, 23.284], [8.189, 1.484, 24.862], [6.141, 1.509, 21.337], [1.307, 5.01, 21.0], [2.001, 2.601, 18.482], [6.435, 2.635, 25.291], [5.836, 8.426, 17.787], [6.618, 8.434, 19.706], [9.935, 4.069, 23.76], [9.735, 1.508, 21.326], [4.696, 5.472, 23.278], [9.942, 0.193, 25.237], [1.186, 0.227, 23.279], [4.691, 6.731, 24.86], [2.886, 3.701, 17.036], [6.598, 9.472, 21.671], [9.944, 7.884, 25.289], [8.192, 8.2, 23.476], [4.694, 8.198, 23.471], [3.345, 1.315, 21.197], [6.716, 6.829, 21.155], [4.69, 1.484, 24.862], [9.052, 5.107, 16.626], [4.662, 6.259, 21.264], [2.654, 9.441, 21.64], [4.716, 2.877, 21.104], [6.656, 6.492, 16.405], [1.186, 1.484, 24.861], [8.249, 1.65, 19.317], [1.186, 2.951, 23.47], [1.188, 6.735, 24.856], [2.513, 6.656, 21.17], [4.045, 3.027, 19.176], [9.717, 2.949, 19.816], [6.446, 0.194, 25.234], [4.689, 2.946, 23.468], [2.938, 5.442, 25.222], [9.942, 9.321, 23.763], [8.185, 5.477, 23.279], [2.937, 4.065, 23.757], [8.186, 2.95, 23.472], [1.18, 5.475, 23.276], [1.282, 2.58, 20.429], [4.69, 8.133, 20.534], [0.345, 9.636, 16.992], [9.327, 0.259, 18.126], [10.295, 6.657, 20.826], [2.939, 7.882, 25.288], [1.018, 4.534, 19.093], [4.643, 10.188, 21.109], [8.335, 4.448, 19.426], [6.44, 5.442, 25.236], [9.881, 4.251, 21.557], [6.439, 7.884, 25.293], [1.167, 8.217, 20.775], [6.445, 9.317, 23.765], [8.197, 0.226, 23.281], [1.218, 0.728, 21.304], [8.431, 5.802, 20.924], [6.438, 4.069, 23.762], [10.548, 2.043, 18.108], [9.937, 2.636, 25.289], [2.939, 0.192, 25.23], [8.191, 6.732, 24.864], [2.938, 2.633, 25.288], [1.006, 10.179, 19.603], [10.277, 9.434, 21.698], [1.191, 8.201, 23.466], [9.936, 5.443, 25.232], [2.942, 9.317, 23.763], [7.508, 6.901, 10.175], [5.561, 0.983, 16.84], [1.158, 6.191, 16.59], [2.683, 0.791, 17.898], [0.338, 3.517, 13.801], [8.739, 8.432, 15.023], [4.435, 4.492, 17.884], [8.328, 9.611, 19.593], [5.58, -0.222, 19.432], [7.658, 5.439, 17.629], [4.056, 6.033, 16.704], [7.915, 6.876, 18.919], [4.677, 5.581, 19.367], [4.963, 7.644, 16.441], [1.97, 9.528, 17.821], [3.157, 4.222, 21.642], [3.3, 8.718, 16.646], [8.26, 0.188, 16.646], [5.329, 8.285, 14.648], [6.166, 4.042, 17.402]]}, "run_times": ["melt and quench of 2 cells with the learned potential PET-MAD, 64 runs (164 atoms): 2,175 to 7,073 s each on 4 vCPUs (AMD EPYC, Intel Xeon).", "r²SCAN relaxation, 127 runs (164 atoms): 113 to 1,420 s each on 16 vCPUs (AMD EPYC, Intel Xeon).", "HSE06 single point, 4 runs (164 atoms): 481 to 994 s each on 16 vCPUs (AMD EPYC, Intel Xeon)."]}